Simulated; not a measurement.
{"formula": "K3La2AcS6", "space_group": "C2/m", "property": "electric field gradients and quadrupole couplings", "method": {"name": "r²SCAN+rVV10", "program": "dft", "known_error": "In our tests on 74 crystals, 83 quadrupole couplings of various elements lay typically 10% from the measured ones, and within 25% four times in five, though small ones can be far off."}, "notes": ["The gradients are for atoms at rest. Vzz is the tensor's principal value of largest size. A coupling is the size of eQVzz/h, for the isotope's tabulated quadrupole moment Q (Stone, IAEA, INDC(NDS)-0833, 2021). A site's number counts its element's sites in the structure's order.", "We haven't compared a gradient at Ac with measurement, so the known error doesn't cover it.", "The values leave out spin–orbit coupling.", "The remaining notes are on the crystal's structure and ground state.", "The gap in r²SCAN+rVV10 is typically 20 to 30% too narrow, by our tests."], "caution": "Some of these results are doubtful; see the notes after them.", "structure": {"cell": {"a": 7.482, "b": 12.961, "c": 7.681, "beta": 108.96}, "sites": [["K", "2a", 0, 0, 0], ["K", "4g", 0, 0.3335, 0], ["La", "4h", 0, 0.1667, 0.5], ["Ac", "2d", 0, 0.5, 0.5], ["S", "4i", 0.2309, 0, 0.7144], ["S", "8j", 0.2416, 0.3297, 0.7137]], "relaxed_in": "r²SCAN+rVV10", "starting_structure": "a calculated one from the Alexandria database"}, "values": {"sites": {"K1": {"Vzz_1e21_V_per_m2": -1.06, "asymmetry": 0.03, "isotope": "39K", "quadrupole_coupling_size_MHz": 1.54, "highest_NQR_line_MHz": 0.769}, "K2": {"Vzz_1e21_V_per_m2": -0.96, "asymmetry": 0.1, "isotope": "39K", "quadrupole_coupling_size_MHz": 1.39, "highest_NQR_line_MHz": 0.698}, "La": {"Vzz_1e21_V_per_m2": 5.28, "asymmetry": 0.02, "Vzz_axis": "at 58° to its shortest bond (to S)", "isotope": "139La", "quadrupole_coupling_size_MHz": 26.3, "highest_NQR_line_MHz": 5.64}, "Ac": {"Vzz_1e21_V_per_m2": 16.3, "asymmetry": 0.03}, "S1": {"Vzz_1e21_V_per_m2": 0.44, "asymmetry": 0.97, "isotope": "33S", "quadrupole_coupling_size_MHz": 0.746, "highest_NQR_line_MHz": 0.428}, "S2": {"Vzz_1e21_V_per_m2": -0.43, "asymmetry": 0.83, "isotope": "33S", "quadrupole_coupling_size_MHz": 0.716, "highest_NQR_line_MHz": 0.397}}}, "ground_state": {"method": "r²SCAN+rVV10", "program": "dft", "energy_above_hull_meV_per_atom": 2, "magnetic_order": "none"}, "notes_on_the_results": {"notes": ["Where the asymmetry is near 1, Vzz's sign and axis say little."]}, "run_times": {"this_property": ["r²SCAN+rVV10 single point with electric field gradients (12 atoms, 5×5×5 k-mesh): 9 s on 16 vCPUs (AMD EPYC)."]}}